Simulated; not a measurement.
{"property": "hyperfine couplings of a paramagnetic defect, as ESR and ENDOR would see them", "host": "wurtzite GaN", "formula": "GaN", "defect": "Fe on a site of Ga next to Li on a site of Ga", "symbol": "Fe_Ga–Li_Ga", "charge": -2, "spin_S": "5/2", "method": "Every coupling is calculated by DFT, and not measured, in the plane-wave PAW program VASP 6.6.1 (a patched build), with the tensors as in Szász, Hornos, Marsman and Gali (Phys. Rev. B 88, 075202). Each is under its method's name: the screened hybrid HSE06; DD-PBE0, an unscreened hybrid with a share of 1/ε∞ = 0.184 of exact exchange (with ε∞ from r²SCAN in our DFT code); the meta-GGA r²SCAN; or the GGA PBEsol. With less exact exchange a trapped carrier tends to spread further. The cell has 156 sites, on r²SCAN's lattice from our DFT code, with the Γ point alone, a cutoff of 435 eV and the PAW files Fe_pv, Ga_d_GW, Li_sv_GW and N. The starting structure and the spin came from an earlier search over sites, shapes and spins, in r²SCAN and HSE06 in our DFT code. HSE06 relaxed it at that spin, aiming at forces under 0.05 eV/Å. Each method was then made self-consistent at that one structure and spin, from HSE06's orbitals. To show the one k-point's error, which is probably smaller in the hybrids, PBEsol was also run on a 2×2×2 Monkhorst–Pack mesh. The contact term includes VASP's perturbative term for the core's polarisation at Fe and N, which VASP finds with a GGA's potential in every method. It leaves out the frozen core's polarisation at Ga. No zero-field splitting is given, since this method can't give one for spins on heavier atoms or on separate anions. The calculation is scalar-relativistic, with no spin–orbit coupling, and so has no g shift and no orbital term. It has no vibrations either. Nuclear spins, moments and abundances are from EasySpin's table, after Stone (IAEA INDC(NDS)-0658 and 0650).", "lab_check": "For transition-metal guests' own nuclei, the method missed its check against 28 measured couplings: HSE06's median error in a coupling's size was 39%, with 8 within 30%. DD-PBE0's was 39%, r²SCAN's 51% and PBEsol's 48%. Even the 16 d³ and d⁵ ions of V to Fe, which have little orbital moment, were all too small in size in HSE06, by 30 to 57%. The 5 d⁷ and d⁸ ions of Co, Ni and Cu, whose orbital term is left out, were all too large, by 15 to 216%. For nuclei other than transition-metal guests' own, the method passed its check against 73 measured couplings of 45 centres: HSE06's median error in a coupling's size was 7%, with 65 within 30%. DD-PBE0's was 7%, r²SCAN's 10% and PBEsol's 19%. HSE06's median error in 16 measured quadrupole couplings' sizes was 8%, and 58 of 71 centres had the point group of their source's model. Signs weren't checked, and many of the measured values were read from abstracts or from others' tables. Another 8 measured centres have no finished calculation.", "known_error": "In tests in HSE06 on a few centres, the largest coupling of the atom with the most spin changed by up to 7% in a cell twice as large (5 centres, in SiC, AlN, Si₃N₄ and HfO₂), by up to 3% with a higher cutoff and finer grids (9 centres), and by under 1% when relaxed further (10). In the first two of those tests, weaker couplings changed by up to 11% and 6%. All of those were at the Γ point. For five more centres in smaller cells of InGaZnO₄, In₂O₃ and ZnO, three of them at a mean-value point, the higher cutoff and finer grids changed none by over 4%. In narrower gaps the spin reaches further, and the errors are larger: for Se⁺ in Si, in PBEsol, 512 sites on a mesh changed the nearest Si's coupling by about 20%, and a weaker one by over a factor of two. Each PAW file was tested on a few small radicals or free ions, against all-electron X2C in PySCF in the same functional, with the coupling's operator by our own code. Each isotope below has VASP's error in a for the worst test with s-like spin, and for the worst with pure p or d spin, whose a comes from polarisation alone, where there was such a test. Those errors are percentages of the all-electron HSE06 value, and a positive one lies on the side away from zero. With p or d spin, much of r²SCAN's and PBEsol's difference from HSE06 in a is this error in the core's treatment, so b and the atoms' spins compare the functionals more fairly. The field gradients weren't tested in that way. Quadrupole couplings of B, Zn, Ga, Ge and In may be somewhat off. Searching 61 defects again, with three times the random moves, found a lower state at 7 of their 183 stable charges (4%).", "definitions": "Couplings are for H = S·A·I, with the state's whole spin S, and include the sign of the isotope's magnetic moment. The isotropic part a is the contact term. The axial part b is half of the dipolar principal value of largest size, so an axial tensor has a + 2b along its axis and a − b across it. At g = 2, 28.0 MHz splits a line by 1 mT. Vzz is the electric field gradient's principal value of largest size, and η is |Vxx − Vyy|/|Vzz|. In the methods other than HSE06, b and Vzz are from the principal values whose axes lie nearest to HSE06's. An atom's spin is the net spin, in electrons, of all the space that is nearer to it than to any other atom, so a vacancy's is shared among its neighbours. The parts by angular momentum are those within its PAW sphere, which misses much of a diffuse orbital and can take in some of a neighbour's. Places are in Å from the defect's middle. They and the axes are in the Cartesian frame of the primitive cell below. A small v is a vacancy.", "notes": ["Spin lies in the d shell of Fe. Except in high-spin d⁵ and octahedral d³, the missing orbital term can change its couplings by up to a factor of three, or even their sign.", "The quadrupole coupling of Li may be somewhat too large. "], "structure_in_HSE06": {"in_words": "One Fe lies on a 4-fold site of Ga, with 4 N at 1.88 to 2.02 Å. One Li lies on a 4-fold site of Ga, with 4 N at 2.03 to 2.08 Å. Those two atoms are 3.13 Å apart.", "atoms_as_element_x_y_z_spin": ["Fe -0.78 0.45 1.28 4.11", "Li 0.78 -0.45 -1.28 0.01", "N 0.79 -0.46 0.80 0.26", "N -0.80 2.34 0.67 0.14", "N -2.43 -0.47 0.67 0.14", "N -0.82 0.47 3.30 0.14", "N -0.89 0.51 -1.93 0.00", "N 2.45 0.51 -1.93 0.00", "N 0.79 -2.38 -1.93 0.00"]}, "spin_on_all_atoms_by_element": {"HSE06": {"Fe": 4.11, "Ga": 0.11, "Li": 0.01, "N": 0.78}, "DD-PBE0": {"Fe": 4.04, "Ga": 0.12, "Li": 0.01, "N": 0.83}, "r²SCAN": {"Fe": 3.97, "Ga": 0.13, "Li": 0.01, "N": 0.89}, "PBEsol": {"Fe": 3.8, "Ga": 0.18, "Li": 0.01, "N": 1.01}, "PBEsol on the mesh": {"Fe": 3.8, "Ga": 0.19, "Li": 0.01, "N": 1.0}}, "isotopes": {"⁵⁷Fe": {"I": "1/2", "γ/2π_MHz/T": 1.379, "natural_abundance_percent": 2.119, "tests_on_radicals": {"with pure d spin": {"all_electron_a_in_HSE06_MHz": -40.0, "VASP's_error_percent": {"HSE06": -3, "r²SCAN": 23, "PBEsol": 2}}}}, "⁷Li": {"I": "3/2", "γ/2π_MHz/T": 16.548, "Q_barn": -0.04, "natural_abundance_percent": 92.41, "tests_on_radicals": {"with s-like spin": {"all_electron_a_in_HSE06_MHz": 385, "VASP's_error_percent": {"HSE06": -5, "r²SCAN": -7, "PBEsol": -4}}}}, "⁶⁹Ga": {"I": "3/2", "γ/2π_MHz/T": 10.248, "Q_barn": 0.171, "natural_abundance_percent": 60.108, "tests_on_radicals": {"with s-like spin": {"all_electron_a_in_HSE06_MHz": 1783, "VASP's_error_percent": {"HSE06": -1, "r²SCAN": -3, "PBEsol": 0}}, "with pure p spin": {"all_electron_a_in_HSE06_MHz": -310, "VASP's_error_percent": {"HSE06": 22, "r²SCAN": 31, "PBEsol": 5}}, "VASP's_error_in_b_in_HSE06_percent": -2}}, "¹⁴N": {"I": "1", "γ/2π_MHz/T": 3.078, "Q_barn": 0.02044, "natural_abundance_percent": 99.632, "tests_on_radicals": {"with s-like spin": {"all_electron_a_in_HSE06_MHz": 127, "VASP's_error_percent": {"HSE06": 2, "r²SCAN": 13, "PBEsol": 5}}, "with pure p spin": {"all_electron_a_in_HSE06_MHz": 26.2, "VASP's_error_percent": {"HSE06": 6, "r²SCAN": 67, "PBEsol": 22}}, "VASP's_error_in_b_in_HSE06_percent": 3}}}, "about_the_shells": "No symmetry was imposed on the runs. The approximate point group has those of the crystal's operations that keep the nearby atoms within 0.07 Å (0.2 Å in a flexible network, if its bonds match), and the main spins and their couplings within 15%, in HSE06 or on a mesh if one was run. Spins and tensors are averaged over it, since the supercell and its k-point often have less symmetry than the defect. Where they split like nuclei by more than that, the group found is too low. A shell is the nuclei of one element that lie about as far from the defect's middle and whose principal values match within about 5% of the largest, by symmetry or by chance. Its values are their mean, and its place, neighbours and axis are those of one of them. Only the defect's own atoms, those with the most spin and the most strongly coupled are given, and none that lies nearly as close to the defect's image in the next cell. The values are for one frozen structure, whose spin can be gathered on fewer atoms than ESR finds. A real centre that hops or tunnels between like distortions shows their average, and one on another of the host's sites may differ.", "approximate_point_group": "Cs", "shells": [{"nucleus": "⁵⁷Fe", "count": 1, "role": "the defect's own and the one with the most spin in HSE06", "place_Å": "-0.78 0.45 1.28", "neighbours": "4 N at 1.88 to 2.02 Å", "spin_on_each_atom": {"HSE06": 4.107, "DD-PBE0": 4.039, "r²SCAN": 3.966, "PBEsol": 3.796, "PBEsol on the mesh": 3.796}, "spin_in_its_sphere_in_HSE06": {"s": 0.02, "p": 0.088, "d": 3.909}, "isotropic_a_MHz": {"HSE06": -14.0, "DD-PBE0": -13.2, "r²SCAN": -9.56, "PBEsol": -9.88, "PBEsol on the mesh": -9.92}, "core's_part_of_a_in_HSE06_MHz": -27.1, "axial_b_MHz": {"HSE06": -0.19, "DD-PBE0": -0.21, "r²SCAN": -0.2, "PBEsol": -0.28, "PBEsol on the mesh": -0.29}, "principal_values_in_HSE06_MHz": [-14.4, -14.0, -13.6]}, {"nucleus": "⁷Li", "count": 1, "role": "the defect's own", "place_Å": "0.78 -0.45 -1.28", "from_the_nearest_atom_with_the_most_spin_Å": 3.13, "neighbours": "4 N at 2.03 to 2.08 Å", "spin_on_each_atom": {"HSE06": 0.009, "DD-PBE0": 0.01, "r²SCAN": 0.011, "PBEsol": 0.014, "PBEsol on the mesh": 0.015}, "spin_in_its_sphere_in_HSE06": {"p": 0.001}, "isotropic_a_MHz": {"HSE06": 0.78, "DD-PBE0": 0.85, "PBEsol": 0.93, "PBEsol on the mesh": 1.03}, "axial_b_MHz": {"HSE06": 0.95, "DD-PBE0": 0.94, "r²SCAN": 0.94, "PBEsol": 0.93, "PBEsol on the mesh": 0.93}, "principal_values_in_HSE06_MHz": [2.67, -0.31, -0.03], "axis_of_b_in_HSE06": "-0.41 0.24 0.88", "quadrupole_coupling_eQVzz/h_MHz": {"HSE06": -0.05, "DD-PBE0": -0.05, "r²SCAN": -0.06, "PBEsol": -0.06, "PBEsol on the mesh": -0.06}}, {"nucleus": "⁶⁹Ga", "count": 2, "place_Å": "2.36 0.45 1.30", "from_the_nearest_atom_with_the_most_spin_Å": 3.14, "neighbours": "4 N at 1.88 to 1.99 Å", "spin_on_each_atom": {"HSE06": 0.017, "DD-PBE0": 0.019, "r²SCAN": 0.019, "PBEsol": 0.025, "PBEsol on the mesh": 0.025}, "spin_in_its_sphere_in_HSE06": {"s": 0.004, "p": 0.008, "d": 0.007}, "isotropic_a_MHz": {"HSE06": 15.8, "DD-PBE0": 17.3, "r²SCAN": 18.5, "PBEsol": 23.1, "PBEsol on the mesh": 23.8}, "axial_b_MHz": {"HSE06": 1.43, "DD-PBE0": 1.51, "r²SCAN": 1.52, "PBEsol": 1.74, "PBEsol on the mesh": 1.72}, "principal_values_in_HSE06_MHz": [18.7, 14.8, 14.0], "axis_of_b_in_HSE06": "0.83 0.50 0.24", "quadrupole_coupling_eQVzz/h_MHz": {"HSE06": -19.0, "DD-PBE0": -18.5, "r²SCAN": -17.9, "PBEsol": -16.6, "PBEsol on the mesh": -16.7}, "η_in_HSE06": 0.43}, {"nucleus": "⁶⁹Ga", "count": 2, "place_Å": "-2.39 3.22 1.31", "from_the_nearest_atom_with_the_most_spin_Å": 3.21, "neighbours": "4 N at 1.93 to 1.96 Å", "spin_on_each_atom": {"HSE06": 0.009, "DD-PBE0": 0.01, "r²SCAN": 0.011, "PBEsol": 0.014, "PBEsol on the mesh": 0.014}, "spin_in_its_sphere_in_HSE06": {"s": 0.002, "p": 0.004, "d": 0.004}, "isotropic_a_MHz": {"HSE06": 7.39, "DD-PBE0": 8.26, "r²SCAN": 8.94, "PBEsol": 11.9, "PBEsol on the mesh": 12.7}, "axial_b_MHz": {"HSE06": 0.84, "DD-PBE0": 0.87, "r²SCAN": 0.87, "PBEsol": 1.0, "PBEsol on the mesh": 0.98}, "principal_values_in_HSE06_MHz": [9.06, 6.97, 6.14], "axis_of_b_in_HSE06": "0.79 -0.53 -0.30", "quadrupole_coupling_eQVzz/h_MHz": {"HSE06": -5.96, "DD-PBE0": -5.85, "r²SCAN": -5.68, "PBEsol": -5.35, "PBEsol on the mesh": -5.34}, "η_in_HSE06": 0.42}, {"nucleus": "¹⁴N", "count": 1, "place_Å": "-0.82 0.47 3.30", "from_the_nearest_atom_with_the_most_spin_Å": 2.02, "neighbours": "3 Ga at 1.93 to 1.94 Å and 1 Fe at 2.02 Å", "spin_on_each_atom": {"HSE06": 0.139, "DD-PBE0": 0.146, "r²SCAN": 0.157, "PBEsol": 0.169, "PBEsol on the mesh": 0.168}, "spin_in_its_sphere_in_HSE06": {"s": 0.011, "p": 0.084}, "isotropic_a_MHz": {"HSE06": 6.07, "DD-PBE0": 6.06, "r²SCAN": 7.37, "PBEsol": 6.0, "PBEsol on the mesh": 5.92}, "core's_part_of_a_in_HSE06_MHz": -1.22, "axial_b_MHz": {"HSE06": 1.02, "DD-PBE0": 1.03, "r²SCAN": 1.06, "PBEsol": 0.99, "PBEsol on the mesh": 0.99}, "principal_values_in_HSE06_MHz": [8.1, 5.13, 4.97], "axis_of_b_in_HSE06": "-0.06 0.03 1.00", "quadrupole_coupling_eQVzz/h_MHz": {"HSE06": -0.85, "DD-PBE0": -0.83, "r²SCAN": -0.82, "PBEsol": -0.79, "PBEsol on the mesh": -0.8}, "η_in_HSE06": 0.16}, {"nucleus": "⁶⁹Ga", "count": 2, "place_Å": "0.79 3.22 1.31", "from_the_nearest_atom_with_the_most_spin_Å": 3.18, "neighbours": "4 N at 1.93 to 1.96 Å", "spin_on_each_atom": {"HSE06": 0.008, "DD-PBE0": 0.009, "r²SCAN": 0.009, "PBEsol": 0.013, "PBEsol on the mesh": 0.013}, "spin_in_its_sphere_in_HSE06": {"s": 0.002, "p": 0.004, "d": 0.003}, "isotropic_a_MHz": {"HSE06": 6.49, "DD-PBE0": 7.27, "r²SCAN": 7.7, "PBEsol": 10.3, "PBEsol on the mesh": 11.5}, "axial_b_MHz": {"HSE06": 0.79, "DD-PBE0": 0.83, "r²SCAN": 0.82, "PBEsol": 0.94, "PBEsol on the mesh": 0.92}, "principal_values_in_HSE06_MHz": [8.08, 6.12, 5.28], "axis_of_b_in_HSE06": "0.78 0.57 0.27", "quadrupole_coupling_eQVzz/h_MHz": {"HSE06": -6.5, "DD-PBE0": -6.42, "r²SCAN": -6.33, "PBEsol": -6.09, "PBEsol on the mesh": -6.14}, "η_in_HSE06": 0.77}, {"nucleus": "⁶⁹Ga", "count": 2, "place_Å": "-0.80 2.27 -1.29", "from_the_nearest_atom_with_the_most_spin_Å": 3.15, "neighbours": "4 N at 1.88 to 1.98 Å", "spin_on_each_atom": {"HSE06": 0.007, "DD-PBE0": 0.007, "r²SCAN": 0.008, "PBEsol": 0.011, "PBEsol on the mesh": 0.011}, "spin_in_its_sphere_in_HSE06": {"s": 0.002, "p": 0.003, "d": 0.003}, "isotropic_a_MHz": {"HSE06": 5.88, "DD-PBE0": 6.47, "r²SCAN": 6.95, "PBEsol": 9.03, "PBEsol on the mesh": 9.46}, "axial_b_MHz": {"HSE06": 0.84, "DD-PBE0": 0.88, "r²SCAN": 0.88, "PBEsol": 1.05, "PBEsol on the mesh": 1.05}, "principal_values_in_HSE06_MHz": [7.56, 5.38, 4.71], "axis_of_b_in_HSE06": "0.00 -0.18 0.98", "quadrupole_coupling_eQVzz/h_MHz": {"HSE06": -24.0, "DD-PBE0": -23.8, "r²SCAN": -23.3, "PBEsol": -23.1, "PBEsol on the mesh": -23.1}, "η_in_HSE06": 0.11}, {"nucleus": "¹⁴N", "count": 1, "place_Å": "0.79 -0.46 0.80", "from_the_nearest_atom_with_the_most_spin_Å": 1.88, "neighbours": "1 Fe at 1.88 Å, 2 Ga at 1.88 Å and 1 Li at 2.08 Å", "spin_on_each_atom": {"HSE06": 0.257, "DD-PBE0": 0.271, "r²SCAN": 0.283, "PBEsol": 0.31, "PBEsol on the mesh": 0.308}, "spin_in_its_sphere_in_HSE06": {"s": 0.011, "p": 0.166}, "isotropic_a_MHz": {"HSE06": 5.45, "DD-PBE0": 5.25, "r²SCAN": 7.04, "PBEsol": 4.61, "PBEsol on the mesh": 4.65}, "core's_part_of_a_in_HSE06_MHz": -2.5, "axial_b_MHz": {"HSE06": 0.89, "DD-PBE0": 0.9, "r²SCAN": 0.91, "PBEsol": 0.86, "PBEsol on the mesh": 0.87}, "principal_values_in_HSE06_MHz": [7.23, 5.41, 3.72], "quadrupole_coupling_eQVzz/h_MHz": {"HSE06": -1.37, "DD-PBE0": -1.35, "r²SCAN": -1.37, "PBEsol": -1.25, "PBEsol on the mesh": -1.25}, "η_in_HSE06": 0.84}], "agreement_between_methods": {"about": "Each is against HSE06. The overlap is 1 − Σ|s − s′|/Σ(|s| + |s′|) over all atoms, and is 1 where their spins are the same. The counts and the mean are over the shells above that have a principal value of 5 MHz or more in HSE06, and the mean is of the changes' sizes, in the principal value whose axis lies nearest to that of HSE06's largest.", "DD-PBE0": {"overlap_of_the_atoms'_spins": 0.99, "shells_with_the_same_sign_of_a": "7 of 7", "same_strongest_shell": true, "mean_change_in_the_largest_principal_value_percent": 7}, "r²SCAN": {"overlap_of_the_atoms'_spins": 0.97, "shells_with_the_same_sign_of_a": "7 of 7", "same_strongest_shell": true, "mean_change_in_the_largest_principal_value_percent": 19}, "PBEsol": {"overlap_of_the_atoms'_spins": 0.94, "shells_with_the_same_sign_of_a": "7 of 7", "same_strongest_shell": true, "mean_change_in_the_largest_principal_value_percent": 33}}, "host_crystal": {"space_group": "P6_3mc", "primitive_cell_Å": ["3.1839 0.0000 0.0000", "-1.5920 2.7574 0.0000", "0.0000 0.0000 5.1846"], "supercell_matrix": [[3, -1, 1], [-2, -3, 2], [1, -2, -2]], "nearest_image_Å": 12.6}, "run_times": ["a rough start in PBEsol or PBEsol+U, an HSE06 relaxation, and the couplings in HSE06 and then in the three other methods, and in PBEsol on a mesh, in VASP (156 atoms): 9,338 s on 32 vCPUs (AMD EPYC)."]}